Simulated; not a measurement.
{"material": "Au(111) on C(110) (diamond structure)", "family": "metal films on covalent crystals", "design": {"metal": "Au(111)", "substrate": "diamond(110)"}, "interface": "Au(111) on C(110) (diamond structure)", "metal_structure": "fcc", "model": "A clean film on a clean face, at 0 K. It is strained to a common cell with at least six of its atoms to a layer, and never to a smaller one or a multiple of that, even where the two lattices match, so it usually meets the face at many different sites. The work of adhesion is the work to part them, or twice the metal's surface energy if that is less. The contact angle follows from it by the Young–Dupré equation.", "method": "r²SCAN+rVV10 with PAW at 450 eV, in the DFT code. The learned potential PET-MAD searched for the face's reconstruction and the film's placing, and DFT relaxed the lowest that it found, with the ceramic's lower half held and the film's outer layers rigid. There is no dipole correction. Each material's crystal and surface energy, and an insulator's band edges, were calculated once beforehand, and aren't among this design's timed runs.", "check_against_measurements": {"summary": "This method failed its check. The work of adhesion was compared with published wetting, mostly read at second hand. Nearly all is of liquid drops, whose works were divided by 0.78, the median ratio of the liquids' measured tensions to the calculated surface energies. On 27 pairs, changes were 0.65 J/m² off, where 0.45 was allowed and predicting none gives 0.61, and the values were 0.7 J/m² too high on average, perhaps because the measured faces were oxidised. Changes of metal on one crystal were 0.44 off, against 0.70, and changes of crystal 0.92, against 0.36. The angle was not scored, and the height and the barrier are unchecked. Only six of the listed crystals were compared, and no film of Sb, Bi or a compound.", "properties": {}}, "work_of_adhesion_J_per_m2": 1.93, "work_to_part_J_per_m2": 1.93, "work_to_part_before_sides_relax_J_per_m2": 3.06, "work_to_part_by_PET_MAD_J_per_m2": 1.22, "given_back_as_sides_relax_J_per_m2": {"film": 0.43, "ceramic": 0.7}, "contact_angle_degrees": 55, "metal_surface_energy_J_per_m2": 1.22, "ceramic_surface_energy_mean_of_both_faces_J_per_m2": 5.98, "first_layer_above_highest_ceramic_atom_angstrom": 1.96, "first_layer_to_nearest_ceramic_atom": {"Au–C": {"least_angstrom": 2.25, "mean_angstrom": 2.28, "film_atoms": 10, "film_atoms_near_the_least": 10, "near_means_within_angstrom": 0.35}}, "in_the_top_angstrom_of_a_cell_of_the_bare_face": "4 C", "area_angstrom2": 71.6, "film_principal_strains": [0.002, -0.0182], "angle_as_laid_between_film_shortest_in_plane_bond_and_face_shortest_repeat_degrees": 0.0, "k_mesh": [5, 2, 1], "electron_barrier_with_HSE06_edges_eV": 3.9, "ceramic_HSE06_gap_on_its_mesh_eV": 5.34, "barrier_range_over_the_middle_atoms_eV": 0.16, "barrier_definition": "The bulk's HSE06 conduction edge, lined up on the electrostatic potential at the slab's middle atoms, less the slab's r²SCAN+rVV10 Fermi level. The range is the span of those atoms' line-ups. That span is between single sites of a thin, relaxed slab, and isn't the mean's error. In 173 test designs the innermost atoms alone moved the mean by at most about 0.25 eV.", "bulk_HSE06_and_r2SCAN_edges_seconds_on_16_CPUs": 7, "structure_relaxed_by_PET_MAD": {"cell_angstrom": [[5.032, 0.0, 0.0], [0.0, 14.232, 0.0], [0.0, 0.0, 27.69]], "elements": ["C", "C", "C", "C", "C", "C", "C", "C", "C", "C", "C", "C", "C", "C", "C", "C", "C", "C", "C", "C", "C", "C", "C", "C", "C", "C", "C", "C", "C", "C", "C", "C", "C", "C", "C", "C", "C", "C", "C", "C", "C", "C", "C", "C", "C", "C", "C", "C", "C", "C", "C", "C", "C", "C", "C", "C", "C", "C", "C", "C", "C", "C", "C", "C", "C", "C", "C", "C", "C", "C", "C", "C", "C", "C", "C", "C", "C", "C", "C", "C", "C", "C", "C", "C", "C", "C", "C", "C", "C", "C", "C", "C", "C", "C", "C", "C", "C", "C", "C", "C", "C", "C", "C", "C", "C", "C", "C", "C", "C", "C", "C", "C", "Au", "Au", "Au", "Au", "Au", "Au", "Au", "Au", "Au", "Au", "Au", "Au", "Au", "Au", "Au", "Au", "Au", "Au", "Au", "Au", "Au", "Au", "Au", "Au", "Au", "Au", "Au", "Au", "Au", "Au", "Au", "Au", "Au", "Au", "Au", "Au", "Au", "Au", "Au", "Au"], "positions_angstrom": [[3.774, 2.775, 5.503], [3.774, 6.333, 5.503], [3.774, 9.891, 5.503], [3.774, 13.449, 5.503], [1.258, 2.775, 5.503], [1.258, 6.333, 5.503], [1.258, 9.891, 5.503], [1.258, 13.449, 5.503], [2.516, 14.127, 5.5], [2.516, 3.453, 5.5], [2.516, 7.011, 5.5], [2.516, 10.569, 5.5], [0.0, 14.127, 5.5], [0.0, 3.453, 5.5], [0.0, 7.011, 5.5], [0.0, 10.569, 5.5], [0.0, 0.923, 6.558], [0.0, 4.481, 6.558], [0.0, 8.039, 6.558], [0.0, 11.598, 6.558], [2.516, 0.923, 6.558], [2.516, 4.481, 6.558], [2.516, 8.039, 6.558], [2.516, 11.598, 6.558], [3.774, 1.745, 6.558], [3.774, 5.303, 6.558], [3.774, 8.861, 6.558], [3.774, 12.419, 6.558], [1.258, 1.745, 6.558], [1.258, 5.303, 6.558], [1.258, 8.861, 6.558], [1.258, 12.419, 6.558], [3.774, 2.672, 7.852], [3.774, 6.23, 7.852], [3.774, 9.788, 7.852], [3.774, 13.346, 7.852], [1.258, 2.672, 7.852], [1.258, 6.23, 7.852], [1.258, 9.788, 7.852], [1.258, 13.346, 7.852], [2.516, 14.229, 7.852], [2.516, 3.555, 7.852], [2.516, 7.113, 7.852], [2.516, 10.671, 7.852], [0.0, 14.229, 7.852], [0.0, 3.555, 7.852], [0.0, 7.113, 7.852], [0.0, 10.671, 7.852], [0.0, 0.89, 9.108], [0.0, 4.448, 9.108], [0.0, 8.006, 9.108], [0.0, 11.564, 9.108], [2.516, 0.89, 9.108], [2.516, 4.448, 9.108], [2.516, 8.006, 9.108], [2.516, 11.564, 9.108], [1.258, 1.779, 9.108], [1.258, 5.337, 9.108], [1.258, 8.895, 9.108], [1.258, 12.453, 9.108], [3.774, 1.779, 9.108], [3.774, 5.337, 9.108], [3.774, 8.895, 9.108], [3.774, 12.453, 9.108], [3.771, 2.671, 10.377], [3.774, 6.225, 10.364], [3.776, 9.788, 10.361], [3.774, 13.348, 10.374], [1.26, 2.672, 10.361], [1.258, 6.231, 10.374], [1.255, 9.788, 10.377], [1.258, 13.341, 10.364], [2.515, 14.228, 10.374], [2.512, 3.554, 10.361], [2.515, 7.119, 10.364], [2.518, 10.671, 10.376], [-0.001, 14.235, 10.364], [0.002, 3.555, 10.376], [-0.001, 7.112, 10.374], [-0.003, 10.67, 10.361], [0.006, 0.921, 11.621], [0.003, 4.458, 11.661], [-0.01, 8.03, 11.658], [-0.005, 11.563, 11.618], [2.506, 0.914, 11.658], [2.511, 4.447, 11.618], [2.522, 8.037, 11.621], [2.519, 11.574, 11.661], [1.262, 1.78, 11.62], [1.265, 5.312, 11.656], [1.254, 8.885, 11.664], [1.249, 12.422, 11.618], [3.77, 1.769, 11.664], [3.765, 5.306, 11.618], [3.778, 8.896, 11.62], [3.781, 12.428, 11.656], [3.766, 2.727, 12.879], [3.736, 6.229, 12.814], [3.768, 9.814, 12.843], [3.778, 13.452, 12.803], [1.252, 2.698, 12.843], [1.262, 6.336, 12.803], [1.25, 9.843, 12.879], [1.22, 13.345, 12.814], [2.504, 14.122, 12.814], [2.528, 3.532, 12.846], [2.543, 7.106, 12.814], [2.528, 10.617, 12.875], [0.027, 14.222, 12.814], [0.012, 3.501, 12.875], [-0.012, 7.005, 12.814], [0.012, 10.648, 12.846], [7.943, 11.133, 15.039], [5.912, 9.346, 15.064], [8.15, 13.806, 15.043], [5.421, 12.088, 14.508], [8.428, 16.462, 15.064], [5.899, 15.498, 14.51], [7.937, 19.205, 14.508], [5.427, 18.249, 15.039], [8.415, 22.614, 14.51], [5.634, 20.922, 15.043], [5.24, 11.004, 17.318], [7.798, 9.483, 17.401], [5.384, 13.8, 16.816], [7.806, 12.384, 17.487], [5.282, 16.599, 17.401], [7.799, 15.223, 17.468], [5.29, 19.5, 17.487], [7.756, 18.12, 17.318], [5.283, 22.339, 17.468], [7.9, 20.917, 16.816], [7.021, 10.95, 19.823], [4.505, 9.526, 19.823], [7.021, 13.796, 19.823], [4.505, 12.373, 19.823], [7.021, 16.643, 19.823], [4.505, 15.219, 19.823], [7.021, 19.489, 19.823], [4.505, 18.066, 19.823], [7.021, 22.336, 19.823], [4.505, 20.912, 19.823], [8.698, 10.95, 22.19], [6.182, 9.526, 22.19], [8.698, 13.796, 22.19], [6.182, 12.373, 22.19], [8.698, 16.643, 22.19], [6.182, 15.219, 22.19], [8.698, 19.489, 22.19], [6.182, 18.066, 22.19], [8.698, 22.336, 22.19], [6.182, 20.912, 22.19]]}, "structure_relaxed_by_DFT": {"cell_angstrom": [[5.032, 0.0, 0.0], [0.0, 14.232, 0.0], [0.0, 0.0, 27.69]], "elements": ["C", "C", "C", "C", "C", "C", "C", "C", "C", "C", "C", "C", "C", "C", "C", "C", "C", "C", "C", "C", "C", "C", "C", "C", "C", "C", "C", "C", "C", "C", "C", "C", "C", "C", "C", "C", "C", "C", "C", "C", "C", "C", "C", "C", "C", "C", "C", "C", "C", "C", "C", "C", "C", "C", "C", "C", "C", "C", "C", "C", "C", "C", "C", "C", "C", "C", "C", "C", "C", "C", "C", "C", "C", "C", "C", "C", "C", "C", "C", "C", "C", "C", "C", "C", "C", "C", "C", "C", "C", "C", "C", "C", "C", "C", "C", "C", "C", "C", "C", "C", "C", "C", "C", "C", "C", "C", "C", "C", "C", "C", "C", "C", "Au", "Au", "Au", "Au", "Au", "Au", "Au", "Au", "Au", "Au", "Au", "Au", "Au", "Au", "Au", "Au", "Au", "Au", "Au", "Au", "Au", "Au", "Au", "Au", "Au", "Au", "Au", "Au", "Au", "Au", "Au", "Au", "Au", "Au", "Au", "Au", "Au", "Au", "Au", "Au"], "positions_angstrom": [[3.774, 2.775, 5.503], [3.774, 6.333, 5.503], [3.774, 9.891, 5.503], [3.774, 13.449, 5.503], [1.258, 2.775, 5.503], [1.258, 6.333, 5.503], [1.258, 9.891, 5.503], [1.258, 13.449, 5.503], [2.516, 14.127, 5.5], [2.516, 3.453, 5.5], [2.516, 7.011, 5.5], [2.516, 10.569, 5.5], [0.0, 14.127, 5.5], [0.0, 3.453, 5.5], [0.0, 7.011, 5.5], [0.0, 10.569, 5.5], [0.0, 0.923, 6.558], [0.0, 4.481, 6.558], [0.0, 8.039, 6.558], [0.0, 11.598, 6.558], [2.516, 0.923, 6.558], [2.516, 4.481, 6.558], [2.516, 8.039, 6.558], [2.516, 11.598, 6.558], [3.774, 1.745, 6.558], [3.774, 5.303, 6.558], [3.774, 8.861, 6.558], [3.774, 12.419, 6.558], [1.258, 1.745, 6.558], [1.258, 5.303, 6.558], [1.258, 8.861, 6.558], [1.258, 12.419, 6.558], [3.774, 2.672, 7.852], [3.774, 6.23, 7.852], [3.774, 9.788, 7.852], [3.774, 13.346, 7.852], [1.258, 2.672, 7.852], [1.258, 6.23, 7.852], [1.258, 9.788, 7.852], [1.258, 13.346, 7.852], [2.516, 14.229, 7.852], [2.516, 3.555, 7.852], [2.516, 7.113, 7.852], [2.516, 10.671, 7.852], [0.0, 14.229, 7.852], [0.0, 3.555, 7.852], [0.0, 7.113, 7.852], [0.0, 10.671, 7.852], [0.0, 0.89, 9.108], [0.0, 4.448, 9.108], [0.0, 8.006, 9.108], [0.0, 11.564, 9.108], [2.516, 0.89, 9.108], [2.516, 4.448, 9.108], [2.516, 8.006, 9.108], [2.516, 11.564, 9.108], [1.258, 1.779, 9.108], [1.258, 5.337, 9.108], [1.258, 8.895, 9.108], [1.258, 12.453, 9.108], [3.774, 1.779, 9.108], [3.774, 5.337, 9.108], [3.774, 8.895, 9.108], [3.774, 12.453, 9.108], [3.772, 2.672, 10.376], [3.775, 6.224, 10.362], [3.778, 9.787, 10.36], [3.774, 13.347, 10.373], [1.262, 2.67, 10.36], [1.258, 6.231, 10.373], [1.256, 9.788, 10.376], [1.259, 13.34, 10.362], [2.517, 14.228, 10.374], [2.513, 3.554, 10.359], [2.516, 7.118, 10.363], [2.519, 10.669, 10.376], [0.0, 14.234, 10.363], [0.003, 3.553, 10.376], [0.001, 7.112, 10.374], [-0.003, 10.67, 10.359], [0.009, 0.92, 11.616], [0.004, 4.455, 11.655], [-0.005, 8.026, 11.655], [-0.005, 11.563, 11.613], [2.511, 0.91, 11.655], [2.511, 4.447, 11.613], [2.525, 8.036, 11.616], [2.52, 11.571, 11.655], [1.266, 1.777, 11.618], [1.265, 5.314, 11.651], [1.256, 8.886, 11.658], [1.25, 12.421, 11.612], [3.772, 1.77, 11.658], [3.766, 5.305, 11.612], [3.782, 8.894, 11.618], [3.781, 12.43, 11.651], [3.768, 2.732, 12.861], [3.74, 6.23, 12.791], [3.767, 9.809, 12.837], [3.783, 13.447, 12.792], [1.251, 2.693, 12.837], [1.267, 6.331, 12.792], [1.252, 9.848, 12.861], [1.224, 13.346, 12.791], [2.507, 14.12, 12.798], [2.529, 3.536, 12.834], [2.546, 7.106, 12.793], [2.528, 10.612, 12.86], [0.031, 14.223, 12.793], [0.012, 3.496, 12.86], [-0.009, 7.004, 12.799], [0.013, 10.652, 12.834], [7.976, 11.114, 15.036], [5.878, 9.349, 15.039], [8.127, 13.796, 15.026], [5.444, 12.11, 14.503], [8.394, 16.465, 15.039], [5.871, 15.474, 14.52], [7.96, 19.227, 14.503], [5.46, 18.23, 15.036], [8.387, 22.59, 14.52], [5.611, 20.913, 15.026], [5.259, 11.018, 17.257], [7.813, 9.49, 17.343], [5.386, 13.818, 16.76], [7.82, 12.404, 17.447], [5.298, 16.606, 17.343], [7.811, 15.233, 17.423], [5.304, 19.52, 17.447], [7.775, 18.134, 17.257], [5.295, 22.349, 17.423], [7.902, 20.934, 16.761], [7.018, 10.964, 19.709], [4.502, 9.541, 19.709], [7.018, 13.811, 19.709], [4.502, 12.388, 19.709], [7.018, 16.657, 19.709], [4.502, 15.234, 19.709], [7.018, 19.504, 19.709], [4.502, 18.08, 19.709], [7.018, 22.35, 19.709], [4.502, 20.927, 19.709], [8.696, 10.964, 22.076], [6.18, 9.541, 22.076], [8.696, 13.811, 22.076], [6.18, 12.388, 22.076], [8.696, 16.657, 22.076], [6.18, 15.234, 22.076], [8.696, 19.504, 22.076], [6.18, 18.081, 22.076], [8.696, 22.35, 22.076], [6.18, 20.927, 22.076]]}, "run_times": ["search of a film's placings with PET-MAD (152 atoms): 117 s on 16 vCPUs (AMD EPYC).", "r²SCAN+rVV10 relaxation of a slab, 5 runs (40 to 152 atoms): 50 to 377 s each on 16 vCPUs (AMD EPYC, Intel Xeon).", "r²SCAN+rVV10 levels of a slab (152 atoms): 61 s on 16 vCPUs (AMD EPYC)."]}